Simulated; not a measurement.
{"formula": "Mn3Al4Si2", "space_group": "C2", "property": "orbital make-up of the electronic states", "method": {"name": "r²SCAN, with Löwdin's projections of the states", "program": "our DFT code", "known_error": "In our tests on 61 crystals, our DFT code and VASP agreed within 0.05 eV on a centre and 1 point on a share nine times in ten, but another choice of orbitals often changes a share by 10 to 60% of itself, and typically moves a centre by 0.1 eV, or by 0.3 for an early metal's d and 0.7 for a metal's p."}, "notes": ["Our DFT code projects the states on free atoms' orbitals, made orthogonal by Löwdin's method, and our own script averages over energy, so counts and shares are approximate.", "A shell's centre is the mean energy of the middle 80% of its filled states, over all its element's atoms, and its marks are the means around their 10% and 90% points. Its count includes its share of the bonds, so a formally empty shell has one too.", "Energies are from the Fermi level, and states are counted down to −12 eV, or −17 for Al 3p and Si 3p. A shell may have gaps between its marks, so its centre is a mean and needn't be a level. Weight in a distant band can pull a mark far out, and the centre too.", "Densities of states are of both spins, and are converged to about 5%, except beside narrow peaks and in dips. Those at the Fermi level are averaged over about 0.1 eV, so beside a steep edge they take in its tail.", "The rest of the states lies in shells that aren't named, such as most elements' outer s, or in no orbital, as between the atoms. Most metals' empty p shells aren't projected on, so their neighbours' counts and shares take in part of that weight.", "The remaining notes are on the crystal's structure and ground state.", "r²SCAN can give a metal moments that are too large, or that the real one lacks, and can choose the wrong order."], "values": {"filled_shells": {"Mn 3d": {"electrons_per_atom": 6.0, "centre_eV": -1.9, "lower_mark_eV": -4.1, "upper_mark_eV": -0.4}, "Al 3p": {"electrons_per_atom": 2.3, "centre_eV": -4.24, "lower_mark_eV": -9.5, "upper_mark_eV": -1.0}, "Si 3p": {"electrons_per_atom": 2.8, "centre_eV": -4.38, "lower_mark_eV": -8.4, "upper_mark_eV": -1.3}}, "states_at_the_fermi_level_per_eV_per_atom": 0.42, "mean_states_per_eV_per_atom_in_ranges_from_the_fermi_level": {"−1.5 to 0 eV": 0.74, "−0.3 to 0 eV": 0.69, "0 to 0.3 eV": 0.27, "0 to 1.5 eV": 0.32}, "shares_at_the_fermi_level_percent": {"Mn 3d": 78, "Al 3p": 11, "Si 3p": 4, "the rest": 7}, "states_at_the_fermi_level_per_eV_per_atom_of_its_element": {"Mn 3d": 0.97, "Al 3p": 0.1, "Si 3p": 0.067}}, "structure": {"cell": {"a": 4.604, "b": 7.889, "c": 13.029, "beta": 99.93}, "sites": [["Mn", "2a", 0, 0, 0], ["Mn", "2b", 0, 0.2445, 0.5], ["Mn", "4c", 0.1674, 0.747, 0.8336], ["Mn", "4c", 0.1726, 0.4952, 0.3394], ["Al", "2a", 0, 0.3313, 0], ["Al", "2a", 0, 0.6661, 0], ["Al", "4c", 0.1655, 0.4146, 0.83], ["Al", "4c", 0.1647, 0.1646, 0.3322], ["Al", "4c", 0.1645, 0.8226, 0.3365], ["Si", "2b", 0, 0.5731, 0.5], ["Si", "2b", 0, 0.9214, 0.5], ["Si", "4c", 0.1712, 0.07, 0.8315]], "relaxed_in": "r²SCAN", "starting_structure": "a calculated one from the Materials Project"}, "ground_state": {"method": "r²SCAN", "program": "our DFT code", "energy_above_hull_meV_per_atom": 95, "magnetic_order": "ferrimagnetic"}, "notes_on_the_results": {"notes": ["Within 1.5 eV of the Fermi level the density of states, per eV and atom and averaged over about 0.1 eV, is highest (0.83) at −0.90 eV. Within 1.5 eV of the Fermi level it is lowest (0.006) at +0.60 eV."]}, "run_times": {"this_property": ["Our DFT code, r²SCAN single point with density of states (18 atoms, 243 k-points, 1,445-point k-mesh for the density of states, spin-polarised): 3.3 min on 16 vCPUs (AMD EPYC)."]}}